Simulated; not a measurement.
{"formula": "SrCrO4", "space_group": "P2_1/c", "property": "relaxed structure and formation energy", "method": {"name": "r²SCAN", "program": "dft", "known_error": "On oxides and halides in our tests, it missed measured formation enthalpies by 0.07 eV per atom and volumes by 1% on average. Its competing phases and elements may have used any of our builds. Put on one zero, their energies agreed within 0.13 meV per atom in nine of ten, but about one magnetic run in fifty ended in another state."}, "notes": ["A learned potential took the relaxation's first steps, and DFT finished it. No distortion of lower symmetry was looked for, except any that an order of spins or orbitals brings, so the crystal may be unstable against one.", "The hull is built from a list of measured and predicted phases of these elements, in the same method. Most of those were relaxed by a learned potential and then loosely by DFT, which in a few left the potential's cell as it was.", "In our tests the cohesive energies of 22 transition metals missed by 0.4 eV per atom on average, and a compound carries its elements' errors in proportion.", "A label such as O1 counts that element's sites, in the structure's order.", "The formation energy is relative to fcc Sr (ferromagnetic in r²SCAN, unlike the real metal; the moments lower that metal by about 8 meV per Sr atom), antiferromagnetic bcc Cr and O₂ molecules.", "In a chromate or an alkali metal's vanadate, the gap in r²SCAN can be too wide, as four were by 15 to 23% in our tests."], "structure": {"cell": {"a": 6.734, "b": 7.392, "c": 8.595, "beta": 126.57}, "sites": [["Sr", "4e", 0.1709, 0.1578, 0.2731], ["Cr", "4e", 0.3119, 0.6652, 0.1971], ["O", "4e", 0.1199, 0.6618, 0.6197], ["O", "4e", 0.2003, 0.5046, 0.2568], ["O", "4e", 0.33, 0.6019, 0.0238], ["O", "4e", 0.4071, 0.2202, 0.1217]], "relaxed_in": "r²SCAN", "before_relaxation": {"source": "a measured one from the Crystallography Open Database", "space_group": "P2_1/c", "cell": {"a": 6.741, "b": 7.375, "c": 8.591, "beta": 126.77}, "sites": [["Sr", "4e", 0.1699, 0.159, 0.2719], ["Cr", "4e", 0.3108, 0.6649, 0.1977], ["O", "4e", 0.1177, 0.6627, 0.6201], ["O", "4e", 0.2022, 0.5055, 0.2584], ["O", "4e", 0.3275, 0.6012, 0.0256], ["O", "4e", 0.4105, 0.2179, 0.1224]]}}, "values": {"formation_energy_eV_per_atom": -2.553, "energy_above_hull_meV_per_atom": 0, "cohesive_energy_eV_per_atom": 5.33, "band_gap_eV": 3.12, "gap_is_direct": false, "least_direct_gap_eV": 3.15, "density_g_per_cm3": 3.94, "volume_Å3_per_atom": 14.32, "magnetic_order": "none", "dimensions_of_bonding": 3, "is_polar": false, "nearest_neighbours_Å": {"Cr–O": 1.63, "Sr–O": 2.58}, "neighbours": {"Sr": "9 O at 2.58 to 2.93 Å [1 more O at 3.28 Å]", "Cr": "4 O (2 at 1.63, 1 at 1.64 and 1 at 1.65 Å) [CrO₄ tetrahedron, angles 106 to 112°]", "O1": "1 Cr at 1.65 Å and 3 Sr (1 at 2.63, 1 at 2.71 and 1 at 2.93 Å)", "O2": "1 Cr at 1.64 Å and 2 Sr at 2.58 and 2.61 Å", "O3": "1 Cr at 1.63 Å and 2 Sr at 2.59 and 2.74 Å", "O4": "1 Cr at 1.63 Å and 2 Sr at 2.58 and 2.63 Å"}, "shortest_distances_of_other_pairs_Å": {"Sr–Cr": 3.34}, "lowest_mixture_of_other_formulas": [{"formula": "Sr3Cr2O8", "space_group": "P2/c", "share_of_atoms": 0.542, "formation_energy_eV_per_atom": -2.711, "structure_is_from": "the Materials Project"}, {"formula": "SrCr2O7", "space_group": "P4_2/nmc", "share_of_atoms": 0.417, "formation_energy_eV_per_atom": -2.206, "structure_is_from": "the Materials Project"}, {"formula": "O2", "space_group": "C2/m", "share_of_atoms": 0.042, "formation_energy_eV_per_atom": -0.028, "structure_is_from": "the Materials Project"}], "energy_above_that_mixture_meV_per_atom": -164}, "measured": ["Measured at an unlisted temperature: a = 6.741 Å, b = 7.375 Å, c = 8.591 Å and β = 126.77° (Effenberger and Pertlik, Zeitschrift für Kristallographie, 1986; COD 9014695). The relaxed volume is 0.4% larger. In the measured cell, the relaxed fractional coordinates put every atom within 0.03 Å of its measured place.", "The measured optical gap is 2.45 eV, taken as an indirect gap, at an unstated temperature, by optical absorption, on a single crystal, taken here to be of the form with space group P2_1/c (Gleissner et al., arXiv:1610.06738, 2016).", "The measured slope of the gap with pressure is 17 ± 5 meV/GPa, of the indirect edge, by optical absorption, on a single crystal (Gleissner et al., arXiv:1610.06738, 2016).", "The measured pressure of the first change of structure is 8.3 GPa, to the scheelite type, by optical absorption, on a single crystal (Gleissner et al., arXiv:1610.06738, 2016).", "The measured quadrupole coupling of its Sr atoms is 35 MHz, for ⁸⁷Sr, by nuclear magnetic resonance (Faucher, thesis, 2016).", "The measured asymmetry of the field gradient of its Sr atoms is 0.33, by nuclear magnetic resonance (Faucher, thesis, 2016).", "Measured: band gap 2.44 eV (powder, UV-visible diffuse reflectance).", "Measured: band gap 2.44 eV.", "Measured: density 3.9 g/cm³ (monoclinic, 288 K).", "Measured: density 3.895 g/cm³ (monoclinic, 288 K).", "Measured: formation enthalpy -1435 kJ/mol, or -2.479 eV/atom (monoclinic).", "Measured: formation enthalpy -1435 kJ/mol (monoclinic).", "Measured: volume 14.26 Å³/atom (diffraction)."], "notes_on_the_results": {"notes": ["Through its 9 O, Sr shares edges with 6 Sr and 2 Cr, and corners with 5 Cr. Through its 4 O, Cr shares edges with 2 Sr, and corners with 5 Sr.", "Another structure of this formula, one built by analogy with a form of CaCrO₄, in space group I4_1/amd, lies 9 meV per atom above the crystal.", "The relaxed crystal is itself among the listed phases, one from the Materials Project, and the Materials Project or the COD lists a sample in its space group.", "No moments survive from a start with parallel spins.", "The band gap is indirect, from the zone-boundary point k = (0.5, 0, 0) to a point near k = (0.1, 0.17, 0.13). The least direct gap lies at a point near k = (0.5, 0.09, 0). Here k is in the reciprocal axes of the conventional cell."]}, "run_times": {"relaxation_and_ground_state": ["The learned potential PET-OMat, first guess at the structure, which DFT may not use (24 atoms): 11 s on 4 vCPUs (AMD EPYC).", "r²SCAN single point, 2 runs (24 atoms): 10 s (36 k-points, spin-polarised) and 16 s (126 k-points) on 16 vCPUs (AMD EPYC).", "r²SCAN relaxation (24 atoms, 36 k-points, 6 steps): 12 s on 16 vCPUs (AMD EPYC).", "r²SCAN single point with band energies, 2 runs (24 atoms, 36 k-points): 8 s (bands at 46 k-points) and 11 s (bands at 90 k-points) on 16 vCPUs (AMD EPYC).", "r²SCAN single point with band energies (24 atoms, 36 k-points, bands at 8 k-points): 15 s on 4 vCPUs (AMD EPYC).", "Together these used 17 vCPU-minutes."]}}